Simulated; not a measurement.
{"formula": "InCl", "space_group": "P2_13", "property": "relaxed structure and ground state", "method": {"name": "r²SCAN0", "program": "dft", "in_general": "The crystal is relaxed with density functional theory in a plane-wave PAW code, using r²SCAN0, a hybrid of r²SCAN with a quarter of exact exchange, with spin. DFT starts from a learned potential's guess (PET-MAD or PET-OMat) where that lies near the starting structure, and from the starting structure too where the guess goes far. A few collinear magnetic orders are tried wherever a moment survives, and the relaxation keeps the starting symmetry unless such an order lowers it. All this is at 0 K, for perfectly ordered crystals, without zero-point energy, spin–orbit coupling, a Hubbard U or long-range dispersion forces. Here r²SCAN relaxes each crystal first and searches its magnetic orders. r²SCAN0 then relaxes it again on a coarser k-mesh, and its energy is corrected to the usual mesh by the change that r²SCAN shows between the two. In HSE06, where we tested it, that leaves an error of about 2 meV per atom in an insulator, and up to 20 in a metal. Where both functionals give a crystal no moments and a gap of over 0.15 eV, and r²SCAN shows that the coarser mesh displaces its structure, that is corrected in the same way.", "caveats": ["Here k is in the reciprocal axes of the conventional cell. r²SCAN0 is meant for wide gaps. In our tests, those that it put under 5 eV were 0.8 eV too wide on average."]}, "structure": {"cell": {"a": 12.437}, "sites": [["In", "4a", 0.0315, 0.0315, 0.0315], ["In", "4a", 0.4678, 0.4678, 0.4678], ["In", "12b", 0.0274, 0.7499, 0.7827], ["In", "12b", 0.0197, 0.7619, 0.2801], ["Cl", "4a", 0.2078, 0.2078, 0.2078], ["Cl", "4a", 0.8047, 0.8047, 0.8047], ["Cl", "12b", -0.0146, 0.3061, 0.9408], ["Cl", "12b", 0.022, 0.3086, 0.4394]], "relaxed_in": "r²SCAN0", "starting_structure": "a measured one from the Crystallography Open Database", "before_relaxation": {"space_group": "P2_13", "cell": {"a": 12.368}, "sites": [["In", "4a", 0.032, 0.032, 0.032], ["In", "4a", 0.469, 0.469, 0.469], ["In", "12b", 0.028, 0.752, 0.778], ["In", "12b", 0.0292, 0.7487, 0.2788], ["Cl", "4a", 0.2029, 0.2029, 0.2029], ["Cl", "4a", 0.7983, 0.7983, 0.7983], ["Cl", "12b", 0.004, 0.304, 0.9472], ["Cl", "12b", 0.0097, 0.3025, 0.45]]}}, "values": {"volume_Å3_per_atom": 30.06, "density_g_per_cm3": 4.15, "formation_energy_eV_per_atom": -0.988, "band_gap_eV": 3.72, "least_direct_gap_eV": 3.72, "magnetic_order": "none"}, "measured": ["Measured at an unlisted temperature: a = 12.368 Å (Acta Crystallographica 20, 905, 1966; COD 2310999). The relaxed volume is 1.7% larger. In the measured cell, the relaxed fractional coordinates put every atom within 0.25 Å of its measured place."], "notes_on_the_results": {"notes": ["Relaxed InCl: space group P2_13, 64 atoms in the primitive cell, 30.06 Å³ per atom, 4.15 g/cm³", "Neighbours: In1 has 3 Cl at 2.87 Å [InCl₃ trigonal pyramid]. In2 has 3 Cl at 2.89 Å and 3 In at 3.55 Å. In3 has 5 Cl (3 at 2.87 to 2.89 and 2 at 3.46 to 3.59 Å) and 3 In (1 at 3.55 and 2 at 3.66 Å) [1 more Cl at 3.73 Å]. In4 has 3 Cl (1 at 2.84, 1 at 2.91 and 1 at 2.97 Å) [InCl₃ trigonal pyramid; 1 more Cl at 3.51 Å]. Cl1 has 6 In (3 at 2.91 and 3 at 3.46 Å). Cl2 and Cl4 have 3 In at 2.84 to 2.89 Å. Cl3 has 3 In (1 at 2.87, 1 at 2.89 and 1 at 2.97 Å).", "Formation energy: −0.988 eV per atom, from tetragonal In (space group I4/mmm) and Cl₂ molecules.", "Magnetism: no moments.", "r²SCAN had relaxed the crystal to 29.49 Å³ per atom.", "Band gap (r²SCAN0): 3.72 eV, direct, at a point near k = (0.25, 0, 0.14). On this structure r²SCAN's gap is 2.53 eV, and direct. Here k is in the reciprocal axes of the conventional cell. r²SCAN0 is meant for wide gaps. In our tests, those that it put under 5 eV were 0.8 eV too wide on average."]}, "run_times": {"this_calculation": ["The learned potential PET-MAD, first guess at the structure, which DFT may not use (64 atoms): 14 s on 4 vCPUs (AMD EPYC).", "r²SCAN single point, 2 runs (64 atoms): 23 s (3×3×3 k-mesh) and 38 s (2×2×2 k-mesh, spin-polarised) on 16 vCPUs (AMD EPYC).", "r²SCAN single point (64 atoms, 4 k-points): 44 s on 4 vCPUs (Intel Xeon).", "r²SCAN relaxation, 2 runs (64 atoms): 27 s (3×3×3 k-mesh, 2 steps) and 1.7 min (2×2×2 k-mesh, 9 steps) on 16 vCPUs (AMD EPYC).", "r²SCAN0 relaxation (64 atoms, 4 k-points, 5 steps): 5.2 min on 32 vCPUs (Intel Xeon).", "r²SCAN single point with band energies, 3 runs (64 atoms, 2×2×2 k-mesh): from 25 s (bands at 7 k-points) to 64 s (bands at 16 k-points) on 16 vCPUs (AMD EPYC), summing to 2.5 min.", "r²SCAN0 single point with band energies (64 atoms, 4 k-points, bands at 3 k-points): 3.4 min on 32 vCPUs (AMD EPYC).", "Together these used 6.2 vCPU-hours."]}}